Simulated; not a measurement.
{"formula": "Ag6ZnF8", "space_group": "R-3", "property": "orbital make-up of the electronic states", "method": {"name": "r²SCAN, with Löwdin's projections of the states", "program": "our DFT code", "known_error": "In our tests on 61 crystals, our DFT code and VASP agreed within 0.05 eV on a centre and 1 point on a share nine times in ten, but another choice of orbitals often changes a share by 10 to 60% of itself, and typically moves a centre by 0.1 eV, or by 0.3 for an early metal's d and 0.7 for a metal's p."}, "notes": ["Our DFT code projects the states on free atoms' orbitals, made orthogonal by Löwdin's method, and our own script averages over energy, so counts and shares are approximate.", "A shell's centre is the mean energy of the middle 80% of its filled states, over all its element's atoms, and its marks are the means around their 10% and 90% points. Its count includes its share of the bonds, so a formally empty shell has one too.", "What a shell has below the lowest energy that is counted, as in the 2s bands of N, O and F, is left out, so its count can be short.", "In our tests against measurement (in arXiv:1505.05245 and arXiv:2007.11150), r²SCAN put the d states of Zn and Cd 1.6 to 3.2 eV too high.", "Energies are from the valence-band top, and states are counted down to −12 eV, or −17 for Zn 3d. A shell may have gaps between its marks, so its centre is a mean and needn't be a level. Weight in a distant band can pull a mark far out, and the centre too.", "The shares of the highest filled and the lowest empty state are means over any states that are degenerate with them. Those within 0.3 eV can differ, since a flatter band nearby can outweigh that state.", "The remaining notes are on the crystal's structure and ground state.", "r²SCAN puts Cu's and Ag's filled d levels too high, so such a compound's gap is typically 1 to 2 eV too narrow, and can close."], "caution": "Some of these results are doubtful; see the notes after them.", "structure": {"cell": {"a": 7.089, "c": 14.156}, "sites": [["Ag", "18f", 0.0051, 0.4203, 0.0924], ["Zn", "3a", 0, 0, 0], ["F", "6c", 0, 0, 0.3476], ["F", "18f", 0.027, 0.2453, 0.9175]], "relaxed_in": "r²SCAN", "starting_structure": "a calculated one from the Alexandria database"}, "values": {"filled_shells": {"Ag 4d": {"electrons_per_atom": 9.9, "centre_eV": -1.13, "lower_mark_eV": -3.1, "upper_mark_eV": -0.2}, "Zn 3d": {"electrons_per_atom": 9.9, "centre_eV": -3.91, "lower_mark_eV": -5.5, "upper_mark_eV": -2.0}, "F 2p": {"electrons_per_atom": 5.7, "centre_eV": -3.51, "lower_mark_eV": -5.2, "upper_mark_eV": -0.8}}, "shares_within_0.3_eV_of_the_valence_band_top_percent": {"Ag 4d": 73, "F 2p": 25, "Zn 3d": 1, "the rest": 1}, "shares_within_0.3_eV_of_the_conduction_band_bottom_percent": {"Ag 4d": 12, "F 2p": 6, "the rest": 82}, "shares_of_the_highest_filled_state_percent": {"Ag 4d": 66, "F 2p": 30, "Zn 3d": 4, "the rest": 1}, "shares_of_the_lowest_empty_state_percent": {"Ag 4d": 14, "F 2p": 3, "the rest": 83}}, "ground_state": {"method": "r²SCAN", "program": "our DFT code", "energy_above_hull_meV_per_atom": 16, "magnetic_order": "none"}, "notes_on_the_results": {"notes": ["The rest of the states lies in shells that aren't named, such as most elements' outer s, or in no orbital, as between the atoms. At the conduction-band bottom it is so large that the named shells are a poor description. Most metals' empty p shells aren't projected on, so their neighbours' counts and shares take in part of that weight."]}, "run_times": {"this_property": ["Our DFT code, r²SCAN single point with density of states (15 atoms, 5×5×5 k-mesh, 10×10×10 k-mesh for the density of states): 25 s on 16 vCPUs (AMD EPYC)."]}}